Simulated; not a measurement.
{"formula": "HgCd2Se3", "space_group": "Cc", "property": "electronic permittivity and Born charges", "method": {"name": "HSE06 perturbation theory, with the ions held, on the structure from r²SCAN+rVV10", "program": "dft", "known_error": "In our tests of HSE06 on 19 crystals without moments, the electronic permittivity was typically 2% from the measured one, and at worst 35% too low."}, "notes": ["The structure's stability wasn't tested in HSE06.", "The values leave out spin–orbit coupling.", "The remaining notes are on the crystal's structure and ground state.", "With spin–orbit coupling a gap in r²SCAN+rVV10 is usually too narrow, so it needn't be nearer the real one than the gap without."], "caution": "Some of these results are doubtful; see the notes after them.", "structure": {"cell": {"a": 7.488, "b": 12.97, "c": 7.495, "beta": 109.52}, "sites": [["Hg", "4a", 0, 0.0839, 0], ["Cd", "4a", 0.0005, 0.25, 0.5007], ["Cd", "4a", 0.4986, 0.083, 0.5007], ["Se", "4a", 0.3732, 0.4159, 0.1234], ["Se", "4a", 0.3744, 0.2486, 0.627], ["Se", "4a", 0.3773, 0.0836, 0.127]], "relaxed_in": "r²SCAN+rVV10", "starting_structure": "a calculated one from the Alexandria database"}, "values": {"electronic_permittivity": null, "refractive_index": null, "principal_refractive_indices": null, "birefringence": null, "reflectance_below_the_gap": null, "electronic_polarisability_Å3_per_formula_unit": null, "electronic_permittivity_tensor": null, "born_charges_e": null}, "ground_state": {"method": "r²SCAN+rVV10", "program": "dft", "energy_above_hull_meV_per_atom": 12, "magnetic_order": "none"}, "notes_on_the_results": {"notes": ["The numbers that follow are only as calculated, and are too unsure to count as results. The response to a field didn't converge with the k-points of our usual mesh, and no finer one was run.", "Electronic permittivity ε∞, with the ions held: 6.82 along b, and from 6.78 to 6.99 in the plane of a and c, with a mean of 6.86. Well below the gap and above the vibrations, the mean gives a refractive index of 2.620, and the birefringence is 0.040.", "Born charges in e, as means over directions: Hg +2.78, Cd1 +2.30, Cd2 +2.30, Se1 −2.52, Se2 −2.42, Se3 −2.43.", "Where the gap without exact exchange is narrow or closed, as it is here, HSE06's electronic permittivity can be far off.", "The remaining notes are on the crystal's structure and ground state.", "In r²SCAN+rVV10, a gap as narrow as this crystal's is often half the real one, or less."]}, "run_times": {"this_property": ["HSE06 single point (12 atoms, 3×3×3 k-mesh): 55 s on 16 vCPUs (AMD EPYC).", "HSE06 DFPT permittivity and Born charges with their ground state (12 atoms, 3×3×3 k-mesh): 16 min on 32 vCPUs (AMD EPYC).", "Together these used 8.6 vCPU-hours."]}}